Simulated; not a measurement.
{"formula": "ZrNBr", "space_group": "R-3m", "property": "point defect", "of": {"defect": "Nb on Zr's site"}, "method": {"name": "r²SCAN+rVV10 supercell at one k-point, searched from several starting structures in PBEsol, relaxed in VASP, given its energies by single points in our DFT code, corrected for its size, and set against HSE06's band edges", "program": "VASP 6.6.1 for the supercells' structures, with our DFT code for their energies, our DFT code for the band edges and the permittivity, and pydefect 0.10.1 for the correction", "known_error": "Twenty donors' levels were 0.15 eV from measured ones on average, but the seven deeper than 0.1 eV were 0.4 off and the worst 1.4; formation energies were 0.5 eV off for Schottky and Frenkel pairs, nearly all in halides, and a like calculation of neutral oxygen vacancies was 0.8 eV off. All those tests but the oxygen vacancies' had VASP's energies for the supercells, and not our DFT code's. The cells weren't relaxed again in our DFT code, which would usually change the energies only slightly."}, "notes": ["Charges from +1 to −1 were calculated, in a supercell of 48 atoms whose images lie 9.6 Å apart. There, at one mean-value k-point, away from Γ, VASP relaxed ten defect structures with PBEsol, and then, with r²SCAN+rVV10, the best at each charge that the defect held. A relaxation stops, often at its first step in the second functional, once it is predicted to gain under 4 meV more in the first or 8 meV in the second, and that gain is counted. One that runs out of steps may have up to 50 meV left. The size correction (after Kumagai and Oba) uses a static permittivity of 5.9 to 14.4 by axis.", "Only the nearest neighbours are listed, so longer bonds may be left out.", "The remaining notes are on the crystal's structure and ground state.", "The gap in r²SCAN+rVV10 is typically 20 to 30% too narrow, by our tests."], "caution": "Some of these results are doubtful; see the notes after them.", "values": {"host_band_gap_eV": 2.37, "stable_charges": [1, 0], "further_charges_may_be_stable": true, "transition_levels": [{"charges": "+1/0", "above_valence_band_eV": 2.27, "below_conduction_band_eV": 0.1, "kind": "shallow donor"}], "formation_energy_with_fermi_level_at_valence_band_top_eV": {"+1": -1.43, "0": 0.84}, "formation_energy_with_fermi_level_in_mid_gap_eV": -0.25, "growth_for_these_energies": {"favours_the_defect": "most", "chemical_potentials_from_elements_at_0_K_eV": {"Nb": -1.66, "Zr": -3.59}, "in_equilibrium_with": ["Br₂ gas at 1000 K and 1 bar", "solid NbN from the Materials Project"]}}, "structure": {"cell": {"a": 3.641, "c": 29.342}, "sites": [["Zr", "6c", 0, 0, 0.1224], ["N", "6c", 0, 0, 0.1961], ["Br", "6c", 0, 0, 0.3884]], "relaxed_in": "r²SCAN+rVV10", "starting_structure": "a calculated one from the Materials Project"}, "ground_state": {"method": "r²SCAN+rVV10", "program": "our DFT code", "energy_above_hull_meV_per_atom": 0, "magnetic_order": "none"}, "notes_on_the_results": {"notes": ["Aligned by the mean electrostatic potential, HSE06's valence-band top lies 0.40 eV below r²SCAN+rVV10's, and its conduction-band bottom 0.24 eV above r²SCAN+rVV10's, whose gap is 1.73 eV with the supercell's settings. Unless it is said below, a deep level stays put while those edges move, so its depth changes by that edge's shift.", "The formation energies and levels are from single points in our DFT code with r²SCAN+rVV10, at the same k-point, on the structures that VASP relaxed: the perfect cell's and the defect's at a charge of +1. The elements' energies are our DFT code's too, as the chemical potentials are. The structures, the spins, the orbitals that decide which states count and the band masses are VASP's. So are r²SCAN's own gap and band edges above.", "The level (+1/0) is shallow: no deeper state of its electron was found by a search that began in PBEsol, and a hydrogen-like model with a calculated band mass of 0.81 free-electron masses binds it by roughly 0.097 eV.", "At a charge of +1, it has 4 N at 2.04 to 2.07 Å and 3 Br at 2.91 Å, where Zr had 4 N at 2.15 Å and 3 Br at 2.89 Å.", "Where Nb has a partly filled d or f shell, its levels are less sure, since r²SCAN misplaces such a shell. At a charge of −1 the extra electrons spread widely from each of the search's usual starting structures that settled in PBEsol, whose conduction band lies too low. So four distorted starting structures were relaxed again at a k-point where that band lies 0.48 eV higher. None gave a settled structure with those electrons localised in the gap. A DX centre isn't ruled out.", "Br₂ and N₂ are taken as no richer than at 1000 K and 1 bar, and all else is at 0 K. With the Fermi level less than 1.43 eV above the valence-band top its energy is below zero, so it would form until it had pushed the Fermi level back."]}, "run_times": {"this_property": ["Our DFT code, r²SCAN single point, 2 runs (6 atoms): 6 s (100 k-points) and 9 s (432 k-points) on 4 vCPUs (AMD EPYC).", "Our DFT code, r²SCAN single point with band energies, 2 runs (6 atoms, 100 k-points): 7 s (bands at 33 k-points) and 8 s (bands at 81 k-points) on 4 vCPUs (AMD EPYC).", "Our DFT code, HSE06 single point with band energies (6 atoms, 100 k-points, bands at 1 k-point): 21 s on 16 vCPUs (AMD EPYC).", "Our DFT code, r²SCAN single point with band energies (6 atoms, 169 k-points, bands at 4 k-points): 6 s on 4 vCPUs (AMD EPYC).", "Our DFT code, r²SCAN DFPT Γ-point phonons, permittivity and Born charges with their ground state (6 atoms, 169 k-points, further k-points of its own for the field's response): 14 s on 16 vCPUs (AMD EPYC).", "pydefect, finite-size charge corrections, 9 runs: 2 s each on 4 vCPUs (AMD EPYC), summing to 18 s.", "Our DFT code, r²SCAN+rVV10 single point, 2 runs (48 atoms, 1 k-point): 13 s and 14 s (charged cell) on 4 vCPUs (Intel Xeon).", "Our DFT code, r²SCAN+rVV10 single point with band energies (6 atoms, 169 k-points, bands at 4 k-points): 4 s on 4 vCPUs (Intel Xeon).", "Its runs, timed or not, include those on the perfect crystal, and any on an element, but not those behind its hull of competing phases."]}}